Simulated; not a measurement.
{"formula": "TiGeSi", "space_group": "C2/c", "property": "barrier to an atom's migration", "of": {"atom": "Ge", "mechanism": "vacancy", "path": "the easiest"}, "method": {"name": "a search for hops in the learned potential PET-MAD, which gave no path to be calculated in r²SCAN", "program": "UPET 0.3.1 and ASE 3.30", "known_error": "For vacancies in eight pure metals in our tests, plain r²SCAN missed measured barriers by 0.12 eV on average."}, "notes": ["Within one search, any second potential only recalculates the energies, with no atom moved, and its figures aren't given here."], "values": {"barrier_eV": null}, "structure": {"cell": {"a": 4.901, "b": 8.438, "c": 4.963, "beta": 119.43}, "sites": [["Ti", "4e", 0, 0.1237, 0.25], ["Ge", "4e", 0, 0.7927, 0.25], ["Si", "4e", 0, 0.4634, 0.25]], "relaxed_in": "r²SCAN", "starting_structure": "an ordered model of a disordered alloy, made by putting other elements into a structure from the Materials Project or the Crystallography Open Database and relaxing it with the learned potential PET-OMat"}, "ground_state": {"method": "r²SCAN", "program": "dft", "energy_above_hull_meV_per_atom": 96, "magnetic_order": "none"}, "notes_on_the_results": {"notes": ["No barrier is given, since in the learned potential PET-MAD an atom of Si leaves its own site and fills the vacancy, which is then no longer one of Ge.", "The search ran in the learned potential PET-MAD, in a supercell of 48 atoms that repeats every 9.8 Å, with the crystal's lattice held. The vacancy and its saddles were then relaxed again in a cell of 288 atoms (17.0 Å), whose energies are given.", "The vacancy can rest in several forms. The lowest turned up only along one of the paths, and is on a single site (2 atoms of Si have moved up to 2.8 Å). Another, which is 0.01 eV higher, is on a single site.", "Energies are counted from the vacancy's lowest form. The lowest hops are one of 2.59 Å, with its saddle at 0.36 eV; one of 5.52 Å, at 2.09 eV; one of 4.88 Å along ⟨110⟩, at 3.74 eV; one of 5.53 Å in the bc plane, at 3.87 eV; one of 4.32 Å, at 4.12 eV. Of 8 candidate hops, 7 were followed to a saddle.", "As the potential relaxes them, without DFT, the hops that it followed to a saddle cross the crystal along [101] at 0.36 eV, which fails a check and may be far off. That figure doesn't count as a value. Every barrier, place, length and energy here, but the perfect crystal's, comes from structures that the learned potential relaxed and DFT didn't.", "The remaining notes are on the crystal's structure and ground state.", "Another structure of this formula, one from Alexandria in space group Cmcm, lies 40 meV per atom below the crystal."]}, "run_times": {"this_property": ["The learned potential PET-MAD, relaxations and nudged elastic bands for a vacancy's hops (47 atoms, at least 7 paths, minima and saddles relaxed again with 287 atoms): 12 min on 16 vCPUs (Intel Xeon)."]}}